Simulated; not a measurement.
{"formula": "Bi2AuF12", "space_group": "P-1", "property": "infrared spectrum", "method": {"name": "r²SCAN+rVV10, from the harmonic vibrations at Γ and the Born charges, with those charges from Berry phases, and with the electronic permittivity in HSE06", "program": "dft", "known_error": "In our tests of r²SCAN on 200 measured infrared and Raman lines of 41 crystals, half of the frequencies were within 1.6% and nine in ten within 7%, soft ones worst, but no intensity was compared with a measurement; none of those tests was on a magnet."}, "notes": ["In our tests HSE06's electronic permittivity was 5% below the measured one in MnO, and 7 to 25% below PBEsol+U's in four oxides.", "By symmetry, the optical modes are 21Ag, seen in Raman spectra alone; and 21Au, seen in infrared spectra alone.", "Only a few kinds of bond are examined in naming a mode's motion, so it may also stretch others.", "The lines are at their harmonic, transverse frequencies. Stability away from Γ wasn't calculated. Intensities are areas, averaged over directions and for a mole of the formula as it's written. A relative one has the largest as 100, and is null where symmetry forbids the line. Only the main shares of the kinetic energy are given.", "The values leave out spin–orbit coupling.", "The remaining notes are on the crystal's structure and ground state.", "Without a U, the gap in r²SCAN+rVV10 of a compound with moments on an open d shell can be several times too narrow.", "With spin–orbit coupling a gap in r²SCAN+rVV10 is usually too narrow, so it needn't be nearer the real one than the gap without.", "r²SCAN+rVV10 can choose the wrong magnetic order, or give one to a crystal that really has none."], "caution": "The crystal's structure or ground state is in some doubt; see the notes after the results.", "structure": {"cell": {"a": 5.03, "b": 5.35, "c": 8.632, "alpha": 79.04, "beta": 90.68, "gamma": 72.26}, "sites": [["Bi", "2i", 0.2401, 0.5388, 0.7165], ["Au", "1a", 0, 0, 0], ["F", "2i", 0.1764, 0.3076, 0.933], ["F", "2i", 0.1412, 0.2727, 0.6159], ["F", "2i", 0.1502, 0.2304, 0.2805], ["F", "2i", 0.3148, 0.7701, 0.875], ["F", "2i", 0.3471, 0.7597, 0.5339], ["F", "2i", 0.3637, 0.6853, 0.2197]], "relaxed_in": "r²SCAN+rVV10", "starting_structure": "a guess, made by putting other elements into another crystal's structure, and relaxing or resizing it with learned potentials"}, "values": {"infrared_active_lines": 21, "strongest_line_cm-1": 421, "its_intensity_km_per_mol": 508, "total_intensity_km_per_mol": 2474, "highest_polar_longitudinal_frequency_cm-1": 610, "lines": [{"frequency_cm-1": 56, "symmetry": "Ag", "relative_intensity": null, "raman_active": true, "kinetic_energy": "Bi 74%, F 26%"}, {"frequency_cm-1": 57, "symmetry": "Ag", "relative_intensity": null, "raman_active": true, "kinetic_energy": "Bi 61%, F 39%"}, {"frequency_cm-1": 71, "symmetry": "Au", "relative_intensity": 2, "raman_active": false, "kinetic_energy": "F 51%, Au 39%"}, {"frequency_cm-1": 74, "symmetry": "Ag", "relative_intensity": null, "raman_active": true, "kinetic_energy": "Bi 67%, F 33%"}, {"frequency_cm-1": 83, "symmetry": "Au", "relative_intensity": 2, "raman_active": false, "kinetic_energy": "F 57%, Au 36%"}, {"frequency_cm-1": 86, "symmetry": "Au", "relative_intensity": 5, "raman_active": false, "kinetic_energy": "Au 56%, F 35%"}, {"frequency_cm-1": 95, "symmetry": "Ag", "relative_intensity": null, "raman_active": true, "kinetic_energy": "F 98%"}, {"frequency_cm-1": 106, "symmetry": "Ag", "relative_intensity": null, "raman_active": true, "kinetic_energy": "F 97%"}, {"frequency_cm-1": 108, "symmetry": "Au", "relative_intensity": 0, "raman_active": false, "kinetic_energy": "F 88%"}, {"frequency_cm-1": 116, "symmetry": "Au", "relative_intensity": 7, "raman_active": false, "kinetic_energy": "F 75%, Au 17%"}, {"frequency_cm-1": 124, "symmetry": "Au", "relative_intensity": 20, "raman_active": false, "kinetic_energy": "F 89%"}, {"frequency_cm-1": 138, "symmetry": "Ag", "relative_intensity": null, "raman_active": true, "kinetic_energy": "F 92%"}, {"frequency_cm-1": 150, "symmetry": "Au", "relative_intensity": 12, "raman_active": false, "kinetic_energy": "F 77%, Bi 15%"}, {"frequency_cm-1": 153, "symmetry": "Ag", "relative_intensity": null, "raman_active": true, "kinetic_energy": "F 99%"}, {"frequency_cm-1": 158, "symmetry": "Ag", "relative_intensity": null, "raman_active": true, "kinetic_energy": "F 95%"}, {"frequency_cm-1": 159, "symmetry": "Au", "relative_intensity": 10, "raman_active": false, "kinetic_energy": "F 72%"}, {"frequency_cm-1": 167, "symmetry": "Au", "relative_intensity": 33, "raman_active": false, "kinetic_energy": "F 79%, Bi 20%"}, {"frequency_cm-1": 167, "symmetry": "Ag", "relative_intensity": null, "raman_active": true, "kinetic_energy": "F 89%"}, {"frequency_cm-1": 180, "symmetry": "Au", "relative_intensity": 34, "raman_active": false, "kinetic_energy": "F 83%, Bi 16%"}, {"frequency_cm-1": 190, "symmetry": "Ag", "relative_intensity": null, "raman_active": true, "kinetic_energy": "F 91%"}, {"frequency_cm-1": 196, "symmetry": "Au", "relative_intensity": 2, "raman_active": false, "kinetic_energy": "F 91%"}, {"frequency_cm-1": 200, "symmetry": "Au", "relative_intensity": 16, "raman_active": false, "kinetic_energy": "F 89%"}, {"frequency_cm-1": 208, "symmetry": "Ag", "relative_intensity": null, "raman_active": true, "kinetic_energy": "F 94%"}, {"frequency_cm-1": 221, "symmetry": "Ag", "relative_intensity": null, "raman_active": true, "kinetic_energy": "F 98%"}, {"frequency_cm-1": 229, "symmetry": "Au", "relative_intensity": 1, "raman_active": false, "kinetic_energy": "F 98%"}, {"frequency_cm-1": 242, "symmetry": "Ag", "relative_intensity": null, "raman_active": true, "kinetic_energy": "F 95%"}, {"frequency_cm-1": 282, "symmetry": "Ag", "relative_intensity": null, "raman_active": true, "kinetic_energy": "F 97%"}, {"frequency_cm-1": 305, "symmetry": "Ag", "relative_intensity": null, "raman_active": true, "kinetic_energy": "F 94%"}, {"frequency_cm-1": 308, "symmetry": "Au", "relative_intensity": 8, "raman_active": false, "kinetic_energy": "F 85%"}, {"frequency_cm-1": 344, "symmetry": "Au", "relative_intensity": 13, "raman_active": false, "kinetic_energy": "F 88%"}, {"frequency_cm-1": 370, "symmetry": "Ag", "relative_intensity": null, "raman_active": true, "kinetic_energy": "F 97%", "motion": "stretches Bi–F"}, {"frequency_cm-1": 421, "symmetry": "Au", "relative_intensity": 100, "raman_active": false, "kinetic_energy": "F 96%", "motion": "stretches Bi–F and Au–F"}, {"frequency_cm-1": 450, "symmetry": "Ag", "relative_intensity": null, "raman_active": true, "kinetic_energy": "F 98%", "motion": "stretches Bi–F and Au–F"}, {"frequency_cm-1": 471, "symmetry": "Au", "relative_intensity": 62, "raman_active": false, "kinetic_energy": "F 95%", "motion": "stretches Au–F and Bi–F"}, {"frequency_cm-1": 522, "symmetry": "Ag", "relative_intensity": null, "raman_active": true, "kinetic_energy": "F 98%", "motion": "stretches Bi–F"}, {"frequency_cm-1": 528, "symmetry": "Au", "relative_intensity": 13, "raman_active": false, "kinetic_energy": "F 98%", "motion": "stretches Bi–F"}, {"frequency_cm-1": 566, "symmetry": "Au", "relative_intensity": 56, "raman_active": false, "kinetic_energy": "F 93%", "motion": "stretches Bi–F"}, {"frequency_cm-1": 572, "symmetry": "Ag", "relative_intensity": null, "raman_active": true, "kinetic_energy": "F 90%", "motion": "stretches Bi–F"}, {"frequency_cm-1": 572, "symmetry": "Ag", "relative_intensity": null, "raman_active": true, "kinetic_energy": "F 90%", "motion": "stretches Bi–F"}, {"frequency_cm-1": 574, "symmetry": "Au", "relative_intensity": 46, "raman_active": false, "kinetic_energy": "F 89%", "motion": "stretches Bi–F"}, {"frequency_cm-1": 589, "symmetry": "Au", "relative_intensity": 44, "raman_active": false, "kinetic_energy": "F 91%", "motion": "stretches Bi–F"}, {"frequency_cm-1": 594, "symmetry": "Ag", "relative_intensity": null, "raman_active": true, "kinetic_energy": "F 90%", "motion": "stretches Bi–F"}]}, "ground_state": {"method": "r²SCAN+rVV10", "program": "dft", "energy_above_hull_meV_per_atom": 78, "magnetic_order": "antiferromagnetic"}, "notes_on_the_results": {"notes": ["The Born charges, as means over directions and each element's atoms, are 4.21 for Bi, 2.20 for Au and −0.88 for F. A line's dipole needn't follow from the mean Born charges, since their principal values run from 1.23 to 2.88 for Au and from −2.01 to −0.43 for F.", "The remaining notes are on the crystal's structure and ground state.", "The ground state's band edges weren't searched for again with spin–orbit coupling, so its gap with that may be too wide."]}, "run_times": {"this_property": ["r²SCAN+rVV10 finite-difference Γ-point phonons with their ground state (30 atoms, 60 k-points, spin-polarised): 29 min on 16 vCPUs (Intel Xeon).", "r²SCAN+rVV10 single point with Berry-phase polarisation, 46 runs (30 atoms, 150 k-points, spin-polarised): 58 s to 11 min each on 16 vCPUs (Intel Xeon), summing to 2.2 h.", "HSE06 single point (30 atoms, 24 k-points, spin-polarised): 1.8 min on 16 vCPUs (Intel Xeon).", "HSE06 DFPT permittivity and Born charges with their ground state (30 atoms, 24 k-points, further k-points of its own for the field's response, spin-polarised): 30 min on 32 vCPUs (Intel Xeon).", "Together these used 60 vCPU-hours."]}}